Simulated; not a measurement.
{"material": "amorphous SiO₂/largely crystalline HfO₂ with an oxide layer of 75% Ca and 25% Mg", "family": "dipole layers between amorphous silica and largely crystalline hafnia", "design": {"dopant": "Ca", "codopant": "Mg", "share": 25}, "added_cations_1e14_per_cm2": {"Ca": 5.44, "Mg": 1.81}, "method": "Learned potentials made this structure. NEP89 quenched the two films, and PET-MAD relaxed them, and then, with every mass set to 25 u, melted the middle of the stack at 5000 K, held it at 3200 K for 4.5 ps, cooled it to 1400 K in 9 ps and then to 100 K, and relaxed it. r²SCAN at 500 eV (PAW, Γ point, dipole correction) then relaxed it for up to 12 steps, towards 0.12 eV/Å. Atoms tagged 0 stayed where the potentials put them, and those tagged 2 moved as one body. The undoped stacks' and crystalline oxides' values were calculated beforehand in the DFT code, with the same PAW files. A threshold shift is the vacuum step of a blank, which is the same stack with a layer of HfO₂, less this stack's.", "check_against_measurements": "This method missed its check: for six elements, differences between mean shifts were 0.32 V off, where 0.25 was allowed and predicting no change gives 0.44. That supports a large change's direction, and not its size. The other quantities are unchecked. No measured shift was compared for Ca.", "limits": "There is no silicon channel, gate metal or fixed charge, and the layer was put at the interface by hand. The potentials have no explicit long-range electrostatics. PET-MAD's energies favour large dipoles more than r²SCAN's do, so it probably exaggerates differences between layers. The slab's free faces can set its gap. The melt's height is fixed by an assumed volume for each oxide, which the added thickness mostly repeats.", "note": "This is one small glass. Its step scatters from glass to glass by 0.6 to 1.2 V, depending on the layer, so only the mean of many is a prediction. A state's shares are as the DFT code divides it among the atoms, and another division would give other shares.", "zero_of_the_shifts": "The blank only adds HfO₂ to HfO₂, which should shift nothing, yet its vacuum step lies 0.26 ± 0.05 V from that of the stack with no layer, for an unknown cause. So the zero of these shifts is unsure by about that much, and those from the blank were mostly more negative than the measured ones.", "threshold_shift_of_all_cells_V": {"mean": -0.756, "standard_error": 0.079, "cells": 127, "mean_from_the_stack_with_no_layer": -0.495}, "r2SCAN": {"vacuum_step_hafnia_less_silica_eV": -0.086, "slab_gap_eV": 3.971, "highest_filled_state_shares": {"O": 0.95, "Si": 0.0, "Hf": 0.05, "Ca": 0.0, "Mg": 0.0}, "lowest_empty_state_shares": {"O": 0.66, "Si": 0.16, "Hf": 0.02, "Ca": 0.03, "Mg": 0.13}, "threshold_shift_V": -1.484, "largest_force_left_eV_per_angstrom": 0.106, "dopants": {"Ca": {"effective_coordination_number": 4.94, "oxygen_bond_angstrom": 2.322, "share_of_its_oxygens_on_Si": 0.39, "share_of_its_oxygens_on_Hf": 0.79}, "Mg": {"effective_coordination_number": 4.0, "oxygen_bond_angstrom": 2.016, "share_of_its_oxygens_on_Si": 0.67, "share_of_its_oxygens_on_Hf": 0.44}}, "Si_O_Si_bridges": 40, "oxygens_on_one_Si": 16, "O_O_bonds": 0}, "structure_from_the_learned_potentials": {"cell_angstrom": [10.5, 10.5, 28.0], "elements": "O Si Si O O Si Si O O Si O O O O O O Si Si O O O O O Si O O O O O Si O O Si Si Si O O O O O Si O Si O O Si O Si O O O O O O Si Si Si O Si O Si O O O O O Si Si Si O O O O O O O Hf O O Hf Hf O Hf O Hf O O Hf O O O Hf O O Hf O Hf O O Hf O O O O Hf O O O Hf Hf O O O Hf O Hf O Hf O O O Hf O Hf O Hf O O O Hf O O Hf O O Hf O Hf O O O Hf O O O O O O Ca Ca Ca O Mg O Ca O Mg Ca Ca O", "tags": "0111011010010010000011001111000001011000110100110100011000110100110110001221211212112121121222211112112222122112222121112112211212111221221121221111111111111111", "positions_angstrom": [[3.617, 1.126, 7.186], [10.102, 4.229, 11.431], [7.982, 9.76, 13.598], [8.13, 1.049, 10.088], [2.63, 7.328, 5.36], [6.325, 7.534, 12.522], [5.895, 1.376, 13.484], [6.095, 4.151, 5.597], [3.231, 2.833, 15.479], [1.507, 3.139, 5.982], [9.418, 0.23, 5.814], [3.644, 8.861, 10.107], [2.141, 4.634, 5.744], [0.182, 6.115, 5.806], [6.238, 2.9, 9.938], [10.441, 2.784, 5.65], [6.279, 2.517, 5.787], [1.749, 6.162, 6.136], [7.219, 9.412, 6.665], [8.988, 1.961, 7.736], [4.372, 1.096, 13.117], [0.741, 3.145, 11.036], [2.459, 2.173, 5.086], [8.832, 9.543, 6.766], [6.823, 2.093, 12.292], [8.575, 8.844, 14.754], [0.389, 2.325, 14.384], [1.716, 0.792, 11.938], [9.32, 8.074, 6.37], [2.61, 7.685, 8.455], [4.846, 8.746, 6.127], [6.202, 2.205, 7.386], [6.778, 5.261, 6.587], [10.044, 0.929, 14.528], [9.443, 6.507, 6.742], [0.239, 0.988, 9.718], [8.628, 3.531, 11.02], [1.699, 2.822, 7.577], [9.465, 6.393, 8.373], [7.808, 2.2, 5.335], [3.201, 4.092, 14.363], [5.933, 7.448, 10.871], [3.26, 8.761, 5.903], [10.471, 5.548, 10.566], [5.09, 1.649, 5.07], [9.194, 1.832, 6.112], [2.71, 1.776, 9.709], [1.377, 1.726, 10.654], [9.324, 9.931, 8.265], [9.432, 8.002, 10.467], [3.969, 6.852, 8.769], [2.619, 8.9, 7.381], [6.53, 4.688, 8.087], [2.674, 3.229, 13.131], [7.49, 2.393, 10.831], [3.077, 2.262, 8.214], [6.088, 8.315, 7.033], [6.265, 6.781, 6.542], [10.317, 6.922, 9.713], [4.983, 7.945, 13.275], [3.602, 1.123, 5.556], [7.403, 8.854, 12.303], [8.343, 5.433, 6.243], [1.749, 6.509, 7.743], [10.028, 4.582, 12.991], [4.496, 5.064, 14.189], [5.746, 3.326, 8.464], [9.334, 0.921, 8.958], [4.819, 7.868, 9.741], [5.972, 8.356, 8.665], [3.092, 10.142, 5.053], [4.138, 3.494, 8.314], [4.447, 6.348, 18.451], [0.239, 7.893, 20.924], [0.287, 9.644, 22.878], [6.705, 9.651, 19.272], [1.653, 9.642, 21.404], [6.304, 2.602, 19.222], [0.804, 10.395, 14.509], [6.902, 2.636, 21.422], [0.215, 7.94, 18.778], [5.491, 0.89, 20.934], [7.87, 2.498, 16.851], [3.347, 0.155, 15.382], [9.494, 4.387, 22.514], [7.084, 6.268, 13.021], [8.346, 9.64, 22.944], [0.08, 0.747, 18.788], [9.094, 0.414, 13.227], [8.013, 4.386, 21.135], [3.84, 1.243, 17.768], [6.902, 6.137, 21.422], [3.089, 9.64, 22.938], [8.348, 6.14, 22.944], [1.653, 2.642, 21.401], [4.369, 9.316, 18.224], [5.72, 7.804, 18.731], [1.36, 2.551, 19.264], [9.183, 2.273, 18.283], [6.905, 9.638, 21.417], [1.312, 0.815, 17.214], [1.465, 9.643, 19.288], [5.532, 2.636, 22.894], [5.486, 4.385, 20.936], [1.652, 6.142, 21.403], [2.768, 7.893, 21.12], [6.785, 6.11, 19.369], [8.017, 7.888, 21.13], [9.492, 7.889, 22.514], [5.487, 4.555, 18.803], [3.747, 3.963, 17.997], [5.488, 7.881, 20.935], [8.347, 2.636, 22.947], [9.494, 0.889, 22.512], [5.533, 6.134, 22.894], [2.754, 9.665, 17.027], [0.236, 4.391, 20.922], [5.463, 0.718, 18.829], [9.713, 6.199, 15.489], [1.352, 6.269, 19.246], [0.289, 2.642, 22.879], [2.327, 2.665, 17.496], [6.463, 0.993, 17.054], [4.235, 4.39, 22.516], [5.531, 9.638, 22.885], [0.039, 4.407, 14.942], [9.342, 6.435, 18.213], [2.77, 0.89, 21.118], [9.484, 9.615, 18.391], [4.235, 7.889, 22.516], [3.418, 7.853, 15.972], [1.182, 8.233, 17.045], [2.441, 1.3, 13.862], [2.766, 4.394, 21.12], [0.288, 6.14, 22.88], [3.498, 7.036, 14.238], [0.241, 0.896, 20.922], [4.236, 0.889, 22.514], [2.105, 5.277, 14.814], [6.917, 7.588, 17.037], [8.019, 0.888, 21.127], [8.14, 6.041, 16.767], [3.09, 2.641, 22.93], [3.09, 6.143, 22.935], [6.916, 4.404, 17.286], [6.611, 0.018, 14.032], [8.984, 1.06, 15.777], [1.969, 7.779, 13.31], [6.91, 4.282, 13.767], [2.569, 6.038, 17.348], [10.311, 4.388, 18.816], [8.617, 3.908, 15.546], [4.747, 1.49, 15.965], [1.317, 7.744, 9.615], [0.282, 8.145, 14.853], [6.03, 2.415, 14.739], [7.689, 8.603, 10.311], [7.888, 9.661, 16.796], [1.831, 9.01, 11.476], [0.936, 4.03, 16.832]]}, "structure_after_r2SCAN": {"cell_angstrom": [10.5, 10.5, 28.0], "elements": "O Si Si O O Si Si O O Si O O O O O O Si Si O O O O O Si O O O O O Si O O Si Si Si O O O O O Si O Si O O Si O Si O O O O O O Si Si Si O Si O Si O O O O O Si Si Si O O O O O O O Hf O O Hf Hf O Hf O Hf O O Hf O O O Hf O O Hf O Hf O O Hf O O O O Hf O O O Hf Hf O O O Hf O Hf O Hf O O O Hf O Hf O Hf O O O Hf O O Hf O O Hf O Hf O O O Hf O O O O O O Ca Ca Ca O Mg O Ca O Mg Ca Ca O", "tags": "0111011010010010000011001111000001011000110100110100011000110100110110001221211212112121121222211112112222122112222121112112211212111221221121221111111111111111", "positions_angstrom": [[3.617, 1.126, 7.186], [10.089, 4.229, 11.341], [7.925, 9.802, 13.453], [8.128, 1.067, 10.076], [2.63, 7.328, 5.36], [6.276, 7.559, 12.491], [5.861, 1.43, 13.424], [6.095, 4.151, 5.597], [3.134, 2.835, 15.328], [1.507, 3.139, 5.982], [9.418, 0.23, 5.814], [3.635, 8.863, 10.075], [2.141, 4.634, 5.744], [0.182, 6.115, 5.806], [6.215, 2.888, 9.93], [10.441, 2.784, 5.65], [6.279, 2.517, 5.787], [1.749, 6.162, 6.136], [7.219, 9.412, 6.665], [8.988, 1.961, 7.736], [4.332, 1.197, 13.073], [0.72, 3.153, 10.928], [2.459, 2.173, 5.086], [8.832, 9.543, 6.766], [6.822, 2.17, 12.269], [8.513, 8.872, 14.595], [0.306, 2.334, 14.283], [1.683, 0.8, 11.88], [9.32, 8.074, 6.37], [2.61, 7.685, 8.455], [4.846, 8.746, 6.127], [6.202, 2.205, 7.386], [6.778, 5.261, 6.587], [9.948, 0.943, 14.399], [9.443, 6.507, 6.742], [0.253, 0.966, 9.668], [8.62, 3.565, 10.889], [1.699, 2.822, 7.577], [9.465, 6.393, 8.373], [7.808, 2.2, 5.335], [3.108, 4.106, 14.218], [5.896, 7.361, 10.844], [3.26, 8.761, 5.903], [10.508, 5.553, 10.515], [5.09, 1.649, 5.07], [9.194, 1.832, 6.112], [2.722, 1.758, 9.696], [1.366, 1.732, 10.604], [9.324, 9.931, 8.265], [9.433, 8.003, 10.461], [3.969, 6.852, 8.769], [2.619, 8.9, 7.381], [6.53, 4.688, 8.087], [2.57, 3.253, 12.986], [7.492, 2.413, 10.8], [3.077, 2.262, 8.214], [6.088, 8.315, 7.033], [6.265, 6.781, 6.542], [10.325, 6.934, 9.7], [4.917, 7.98, 13.198], [3.602, 1.123, 5.556], [7.32, 8.885, 12.18], [8.343, 5.433, 6.243], [1.749, 6.509, 7.743], [9.967, 4.572, 12.887], [4.418, 5.062, 14.057], [5.746, 3.326, 8.464], [9.326, 0.92, 8.956], [4.809, 7.858, 9.735], [5.972, 8.356, 8.665], [3.092, 10.142, 5.053], [4.138, 3.494, 8.314], [4.326, 6.308, 18.26], [0.093, 7.855, 20.739], [0.142, 9.607, 22.694], [6.584, 9.605, 19.083], [1.508, 9.605, 21.219], [6.2, 2.565, 19.023], [0.694, 10.396, 14.367], [6.757, 2.598, 21.238], [0.076, 7.903, 18.605], [5.345, 0.853, 20.749], [7.704, 2.483, 16.708], [3.228, 0.148, 15.266], [9.348, 4.349, 22.33], [7.061, 6.335, 13.056], [8.2, 9.602, 22.759], [-0.068, 0.719, 18.61], [9.021, 0.46, 13.063], [7.868, 4.348, 20.951], [3.692, 1.201, 17.626], [6.757, 6.099, 21.237], [2.943, 9.603, 22.754], [8.202, 6.102, 22.759], [1.508, 2.604, 21.217], [4.24, 9.29, 18.092], [5.596, 7.76, 18.545], [1.214, 2.52, 19.09], [9.052, 2.245, 18.104], [6.76, 9.6, 21.233], [1.16, 0.8, 17.034], [1.343, 9.619, 19.09], [5.387, 2.598, 22.71], [5.341, 4.348, 20.751], [1.506, 6.105, 21.219], [2.623, 7.855, 20.935], [6.657, 6.076, 19.18], [7.871, 7.85, 20.946], [9.347, 7.851, 22.329], [5.358, 4.518, 18.631], [3.62, 3.914, 17.846], [5.342, 7.844, 20.751], [8.201, 2.598, 22.763], [9.349, 0.852, 22.328], [5.387, 6.097, 22.71], [2.614, 9.648, 16.921], [0.091, 4.354, 20.738], [5.328, 0.661, 18.666], [9.618, 6.21, 15.348], [1.211, 6.234, 19.065], [0.144, 2.604, 22.695], [2.194, 2.634, 17.356], [6.327, 0.94, 16.9], [4.09, 4.352, 22.332], [5.386, 9.601, 22.7], [-0.059, 4.422, 14.845], [9.204, 6.415, 18.046], [2.625, 0.853, 20.933], [9.356, 9.58, 18.207], [4.09, 7.851, 22.332], [3.323, 7.851, 15.848], [1.057, 8.198, 16.883], [2.349, 1.33, 13.796], [2.621, 4.357, 20.935], [0.143, 6.102, 22.696], [3.426, 7.036, 14.131], [0.096, 0.858, 20.737], [4.091, 0.851, 22.33], [2.024, 5.289, 14.689], [6.792, 7.558, 16.841], [7.874, 0.851, 20.943], [8.018, 6.018, 16.597], [2.944, 2.604, 22.746], [2.944, 6.105, 22.751], [6.761, 4.386, 17.091], [6.554, 0.042, 13.906], [8.85, 1.075, 15.609], [1.916, 7.778, 13.187], [6.808, 4.32, 13.722], [2.436, 6.002, 17.195], [10.166, 4.358, 18.647], [8.526, 3.924, 15.44], [4.631, 1.467, 15.843], [1.311, 7.762, 9.589], [0.199, 8.131, 14.704], [6.005, 2.429, 14.709], [7.66, 8.516, 10.238], [7.748, 9.636, 16.63], [1.788, 9.051, 11.425], [0.838, 4.031, 16.693]]}, "run_times": ["melt and quench of 2 cells with the learned potential PET-MAD, 64 runs (160 atoms): 1,933 to 5,438 s each on 4 vCPUs (AMD EPYC, Intel Xeon).", "r²SCAN relaxation, 127 runs (160 atoms): 93 to 488 s each on 16 vCPUs (AMD EPYC, Intel Xeon).", "HSE06 single point, 4 runs (160 atoms): 426 to 916 s each on 16 vCPUs (AMD EPYC, Intel Xeon)."]}